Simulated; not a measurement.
{"material": "amorphous SiO₂/largely crystalline HfO₂ with an oxide layer of 75% Tb and 25% Y", "family": "dipole layers between amorphous silica and largely crystalline hafnia", "design": {"dopant": "Tb", "codopant": "Y", "share": 25}, "added_cations_1e14_per_cm2": {"Tb": 5.44, "Y": 1.81}, "method": "Learned potentials made this structure. NEP89 quenched the two films, and PET-MAD relaxed them, and then, with every mass set to 25 u, melted the middle of the stack at 5000 K, held it at 3200 K for 4.5 ps, cooled it to 1400 K in 9 ps and then to 100 K, and relaxed it. r²SCAN in our DFT code at 500 eV (PAW, Γ point, dipole correction) then relaxed it for up to 12 steps, towards 0.12 eV/Å. Atoms tagged 0 stayed where the potentials put them, and those tagged 2 moved as one body. The undoped stacks' and crystalline oxides' values were calculated beforehand in our DFT code, with the same PAW files. A threshold shift is the vacuum step of a blank, which is the same stack with a layer of HfO₂, less this stack's. The learned potential is poor for open 4f shells, so it melted Y in place of Tb, and only the DFT relaxation tells the two apart. There Tb is trivalent, with its 4f electrons held in the core, so their levels are left out of the gap.", "check_against_measurements": "This method missed its check: for six elements, differences between mean shifts were 0.32 V off, where 0.25 was allowed and predicting no change gives 0.44. That supports a large change's direction, and not its size. The other quantities are unchecked. No measured shift was compared for Tb. Measured with Y alone, in other stacks: −0.14 V for 0.1 nm of its oxide, and −0.22 V for 0.7 nm (Zheng et al., IEEE Transactions on Electron Devices, 2022).", "limits": "There is no silicon channel, gate metal or fixed charge, and the layer was put at the interface by hand. The potentials have no explicit long-range electrostatics. PET-MAD's energies favour large dipoles more than r²SCAN's do, so it probably exaggerates differences between layers. The slab's free faces can set its gap. The melt's height is fixed by an assumed volume for each oxide, which the added thickness mostly repeats.", "note": "This is one small glass. Its step scatters from glass to glass by 0.6 to 1.2 V, depending on the layer, so only the mean of many is a prediction. A state's shares are as our DFT code divides it among the atoms, and another division would give other shares.", "caution": "Some of these results are doubtful; see the notes after them.", "zero_of_the_shifts": "The blank only adds HfO₂ to HfO₂, which should shift nothing, yet its vacuum step lies 0.26 ± 0.05 V from that of the stack with no layer, for an unknown cause. So the zero of these shifts is unsure by about that much, and those from the blank were mostly more negative than the measured ones.", "threshold_shift_of_all_cells_V": {"mean": -0.45, "standard_error": 0.07, "cells": 126, "mean_from_the_stack_with_no_layer": -0.193}, "r2SCAN": {"vacuum_step_hafnia_less_silica_eV": -1.41, "slab_gap_eV": 4.106, "highest_filled_state_shares": {"Si": 0.02, "O": 0.95, "Hf": 0.01, "Tb": 0.01, "Y": 0.01}, "lowest_empty_state_shares": {"Si": 0.0, "O": 0.4, "Hf": 0.6, "Tb": 0.0, "Y": 0.0}, "threshold_shift_V": 0.448, "largest_force_left_eV_per_angstrom": 0.089, "dopants": {"Tb": {"effective_coordination_number": 4.81, "oxygen_bond_angstrom": 2.24, "share_of_its_oxygens_on_Si": 0.42, "share_of_its_oxygens_on_Hf": 0.54}, "Y": {"effective_coordination_number": 4.73, "oxygen_bond_angstrom": 2.227, "share_of_its_oxygens_on_Si": 0.62, "share_of_its_oxygens_on_Hf": 0.25}}, "Si_O_Si_bridges": 40, "oxygens_on_one_Si": 16, "O_O_bonds": 0}, "structure_from_the_learned_potentials": {"cell_angstrom": [10.5, 10.5, 29.0], "elements": "Si O Si O O Si Si O Si O O O O Si O Si O O O O Si O Si O O Si Si Si O O O O Si O O Si O O O Si O O O Si O Si O O O O O O O Si Si O O O O O O O Si Si Si O Si O O Si O O Hf Hf Hf Hf Hf O O O Hf Hf O Hf Hf O O O O O O Hf O O O O O O Hf Hf O Hf O O O O O O Hf O O O Hf O Hf O Hf Hf O O O O O Hf O Hf O O O O O Hf Hf O Hf Hf O O O O O O O O Tb O O O O Tb Tb O Tb O O O Y O O O Tb O Y Tb", "tags": "11110010100100000000010111100001010100101010001010110011000111111111001122212222211122112112121211111212111212122212112122121212122112212111212211111111111111111111", "positions_angstrom": [[7.125, 4.723, 9.003], [5.88, 1.876, 11.482], [3.546, 0.387, 14.255], [2.384, 10.23, 15.243], [0.617, 8.298, 5.63], [5.634, 7.336, 8.31], [4.948, 2.994, 10.696], [6.863, 6.361, 8.76], [1.056, 9.891, 16.116], [8.092, 10.269, 7.706], [0.619, 5.64, 5.766], [4.911, 7.598, 9.754], [3.835, 1.949, 5.14], [0.667, 4.243, 6.596], [4.625, 6.351, 7.484], [8.202, 0.136, 6.112], [4.425, 3.103, 7.381], [7.179, 9.641, 5.3], [0.771, 4.534, 8.194], [8.822, 2.155, 8.34], [4.677, 1.736, 8.22], [5.848, 4.064, 9.791], [8.435, 2.931, 6.974], [2.243, 10.379, 9.998], [8.666, 2.452, 11.752], [3.688, 6.92, 10.7], [6.137, 0.304, 11.246], [1.352, 7.004, 6.226], [7.817, 1.752, 5.989], [5.42, 7.312, 5.138], [9.778, 3.491, 6.274], [10.234, 0.655, 9.932], [3.579, 0.453, 5.783], [10.001, 4.617, 12.283], [2.006, 3.444, 6.163], [3.209, 9.864, 11.181], [9.753, 10.49, 5.631], [1.272, 7.04, 7.859], [2.917, 8.244, 11.325], [5.799, 8.831, 5.704], [4.763, 10.108, 10.745], [2.869, 7.014, 5.677], [4.973, 10.22, 14.596], [7.788, 0.97, 8.755], [6.238, 1.427, 8.544], [0.658, 9.84, 6.128], [8.391, 4.515, 9.996], [2.009, 0.063, 5.573], [4.018, 3.677, 11.755], [0.725, 9.852, 7.737], [7.484, 0.252, 10.201], [9.633, 5.516, 14.738], [3.978, 0.544, 7.361], [3.627, 3.347, 5.985], [10.204, 7.507, 11.033], [2.976, 10.348, 12.73], [5.976, 8.555, 7.298], [4.214, 4.76, 5.387], [7.401, 4.099, 7.496], [0.418, 7.604, 12.474], [1.49, 2.856, 18.025], [4.048, 2.103, 9.655], [8.621, 4.046, 11.581], [1.217, 5.905, 9.029], [0.135, 4.587, 13.789], [4.428, 6.368, 12.01], [0.737, 10.056, 9.372], [0.283, 8.683, 10.071], [4.566, 9.791, 5.222], [4.319, 6.324, 5.882], [1.661, 5.234, 13.869], [2.684, 5.994, 9.812], [6.878, 4.404, 22.33], [9.465, 2.651, 23.428], [4.215, 9.653, 23.421], [0.248, 6.031, 19.65], [9.467, 9.65, 23.426], [8.318, 0.904, 23.854], [5.469, 6.152, 21.845], [2.747, 6.153, 22.041], [1.631, 4.404, 22.332], [6.462, 2.893, 16.259], [3.528, 5.78, 17.999], [5.482, 2.524, 19.692], [9.464, 6.149, 23.428], [5.509, 4.406, 23.805], [1.072, 7.912, 20.108], [1.506, 4.514, 20.151], [0.258, 7.906, 23.794], [6.448, 6.221, 18.216], [1.432, 0.868, 20.23], [1.631, 7.904, 22.325], [6.855, 7.319, 13.843], [8.317, 4.404, 23.856], [0.554, 8.481, 15.416], [0.258, 4.399, 23.802], [8.921, 0.131, 13.917], [6.785, 0.824, 20.183], [0.372, 9.789, 19.556], [7.914, 0.649, 18.419], [4.256, 0.952, 19.603], [6.88, 7.899, 22.326], [4.757, 2.884, 17.595], [2.744, 2.656, 22.045], [7.677, 1.057, 16.428], [6.622, 4.401, 20.213], [7.418, 4.938, 12.312], [0.22, 2.646, 21.846], [0.452, 2.65, 19.658], [7.999, 6.15, 22.034], [0.981, 6.415, 17.78], [5.466, 2.662, 21.845], [6.882, 0.904, 22.327], [2.744, 9.654, 22.033], [5.144, 9.722, 19.754], [5.507, 0.905, 23.793], [3.15, 3.872, 18.213], [2.677, 7.546, 17.533], [8.318, 7.896, 23.854], [4.079, 3.987, 19.912], [7.994, 2.655, 22.04], [3.068, 7.907, 23.852], [3.969, 8.238, 19.038], [4.215, 2.655, 23.431], [7.686, 2.879, 14.637], [1.629, 0.903, 22.327], [6.507, 7.996, 20.209], [3.068, 0.902, 23.852], [9.693, 1.189, 19.113], [0.217, 9.655, 21.841], [5.509, 7.904, 23.797], [9.265, 1.677, 15.021], [7.478, 7.957, 18.328], [3.067, 4.407, 23.862], [4.216, 6.154, 23.43], [7.81, 4.711, 18.632], [5.467, 9.649, 21.838], [7.989, 8.088, 16.379], [9.578, 4.209, 19.472], [3.119, 7.447, 15.703], [0.224, 6.149, 21.848], [7.165, 2.64, 18.387], [0.258, 0.899, 23.8], [7.991, 9.651, 22.044], [6.698, 7.044, 11.753], [10.497, 0.572, 16.235], [8.622, 7.739, 11.183], [8.991, 9.309, 18.912], [1.411, 9.4, 17.706], [4.929, 6.187, 19.731], [9.843, 6.945, 16.315], [3.505, 1.977, 14.346], [2.07, 7.604, 13.751], [0.111, 6.184, 10.147], [6.39, 9.711, 18.138], [9.001, 6.518, 18.588], [9.102, 0.37, 11.729], [0.086, 3.055, 14.355], [7.694, 4.447, 16.661], [6.832, 9.9, 12.374], [7.32, 5.24, 14.479], [5.413, 4.205, 15.069], [6.983, 9.389, 14.587], [3.648, 3.996, 13.752]]}, "structure_after_r2SCAN": {"cell_angstrom": [10.5, 10.5, 29.0], "elements": "Si O Si O O Si Si O Si O O O O Si O Si O O O O Si O Si O O Si Si Si O O O O Si O O Si O O O Si O O O Si O Si O O O O O O O Si Si O O O O O O O Si Si Si O Si O O Si O O Hf Hf Hf Hf Hf O O O Hf Hf O Hf Hf O O O O O O Hf O O O O O O Hf Hf O Hf O O O O O O Hf O O O Hf O Hf O Hf Hf O O O O O Hf O Hf O O O O O Hf Hf O Hf Hf O O O O O O O O Tb O O O O Tb Tb O Tb O O O Y O O O Tb O Y Tb", "tags": "11110010100100000000010111100001010100101010001010110011000111111111001122212222211122112112121211111212111212122212112122121212122112212111212211111111111111111111", "positions_angstrom": [[7.132, 4.731, 8.984], [5.84, 1.97, 11.468], [3.585, 0.601, 14.182], [2.474, 10.611, 15.287], [0.617, 8.298, 5.63], [5.634, 7.336, 8.31], [4.914, 3.052, 10.633], [6.863, 6.361, 8.76], [1.106, 10.136, 15.99], [8.092, 10.269, 7.706], [0.619, 5.64, 5.766], [4.916, 7.568, 9.774], [3.835, 1.949, 5.14], [0.667, 4.243, 6.596], [4.625, 6.351, 7.484], [8.202, 0.136, 6.112], [4.425, 3.103, 7.381], [7.179, 9.641, 5.3], [0.771, 4.534, 8.194], [8.822, 2.155, 8.34], [4.677, 1.736, 8.22], [5.843, 4.08, 9.734], [8.435, 2.931, 6.974], [2.27, 10.471, 9.976], [8.651, 2.543, 11.762], [3.641, 6.945, 10.694], [6.143, 0.408, 11.247], [1.352, 7.004, 6.226], [7.817, 1.752, 5.989], [5.42, 7.312, 5.138], [9.778, 3.491, 6.274], [10.243, 0.674, 9.905], [3.579, 0.453, 5.783], [10.02, 4.705, 12.204], [2.006, 3.444, 6.163], [3.231, 9.936, 11.147], [9.753, 10.49, 5.631], [1.272, 7.04, 7.859], [2.908, 8.324, 11.234], [5.799, 8.831, 5.704], [4.8, 10.143, 10.752], [2.869, 7.014, 5.677], [5.033, 10.518, 14.564], [7.788, 0.97, 8.755], [6.238, 1.427, 8.544], [0.658, 9.84, 6.128], [8.401, 4.524, 9.956], [2.009, 0.063, 5.573], [3.953, 3.831, 11.581], [0.725, 9.852, 7.737], [7.483, 0.306, 10.208], [9.63, 5.672, 14.62], [3.978, 0.544, 7.361], [3.627, 3.347, 5.985], [10.193, 7.583, 10.979], [3.007, 10.329, 12.736], [5.976, 8.555, 7.298], [4.214, 4.76, 5.387], [7.401, 4.099, 7.496], [0.378, 7.654, 12.429], [1.486, 3.04, 17.773], [4.032, 2.094, 9.643], [8.622, 4.135, 11.554], [1.18, 5.915, 9.025], [0.15, 4.74, 13.708], [4.268, 6.446, 12.09], [0.769, 10.098, 9.354], [0.385, 8.709, 10.045], [4.566, 9.791, 5.222], [4.319, 6.324, 5.882], [1.658, 5.419, 13.788], [2.638, 6.018, 9.827], [6.899, 4.569, 22.096], [9.487, 2.816, 23.194], [4.236, 9.818, 23.187], [0.292, 6.192, 19.421], [9.489, 9.815, 23.192], [8.34, 1.069, 23.62], [5.49, 6.317, 21.611], [2.768, 6.318, 21.807], [1.653, 4.569, 22.098], [6.467, 3.007, 16.049], [3.567, 5.94, 17.724], [5.478, 2.672, 19.448], [9.486, 6.314, 23.194], [5.53, 4.571, 23.571], [1.111, 8.074, 19.907], [1.545, 4.675, 19.916], [0.28, 8.071, 23.56], [6.505, 6.374, 17.973], [1.469, 1.039, 20.001], [1.653, 8.069, 22.09], [6.774, 7.52, 13.73], [8.338, 4.569, 23.622], [0.674, 8.761, 15.189], [0.279, 4.564, 23.568], [8.999, 0.247, 13.856], [6.81, 0.968, 19.958], [0.395, 9.958, 19.365], [7.949, 0.795, 18.217], [4.289, 1.086, 19.377], [6.902, 8.064, 22.092], [4.754, 3.018, 17.375], [2.766, 2.821, 21.81], [7.686, 1.168, 16.228], [6.641, 4.564, 19.983], [7.437, 5.098, 12.237], [0.241, 2.811, 21.612], [0.484, 2.812, 19.423], [8.02, 6.315, 21.8], [1.041, 6.602, 17.578], [5.487, 2.827, 21.611], [6.903, 1.069, 22.092], [2.766, 9.819, 21.799], [5.196, 9.872, 19.519], [5.529, 1.07, 23.559], [3.156, 4.04, 17.947], [2.739, 7.734, 17.327], [8.34, 8.061, 23.62], [4.087, 4.141, 19.648], [8.015, 2.82, 21.806], [3.089, 8.072, 23.617], [4.019, 8.39, 18.814], [4.236, 2.82, 23.197], [7.708, 3.027, 14.466], [1.65, 1.068, 22.093], [6.549, 8.152, 19.98], [3.089, 1.067, 23.618], [9.707, 1.35, 18.948], [0.238, 9.82, 21.607], [5.53, 8.069, 23.563], [9.283, 1.844, 14.892], [7.54, 8.098, 18.123], [3.089, 4.572, 23.628], [4.238, 6.319, 23.196], [7.854, 4.855, 18.417], [5.489, 9.814, 21.604], [8.041, 8.211, 16.171], [9.62, 4.365, 19.251], [3.207, 7.682, 15.508], [0.245, 6.314, 21.613], [7.168, 2.77, 18.174], [0.28, 1.064, 23.566], [8.012, 9.816, 21.81], [6.699, 7.186, 11.658], [10.489, 0.762, 16.164], [8.619, 7.901, 11.087], [9.033, 9.462, 18.691], [1.43, 9.55, 17.547], [4.968, 6.32, 19.483], [9.964, 7.196, 16.088], [3.509, 2.184, 14.048], [2.19, 7.731, 13.531], [0.043, 6.238, 10.098], [6.439, 9.847, 17.9], [9.052, 6.674, 18.386], [9.115, 0.462, 11.706], [0.14, 3.224, 14.301], [7.713, 4.543, 16.48], [6.866, 10.061, 12.384], [7.306, 5.474, 14.424], [5.427, 4.366, 14.93], [7.001, 9.581, 14.556], [3.661, 4.252, 13.588]]}, "notes_on_the_results": {"known_limit": "Where our DFT code holds a lanthanide's 4f shell in the core, it uses pslibrary's PAW files with an added f projector. That projector was set by agreement with VASP, so a repeat in VASP isn't wholly independent. "}, "run_times": ["melt and quench of 2 cells with the learned potential PET-MAD, 64 runs (164 atoms): 2,499 to 4,549 s each on 4 vCPUs (AMD EPYC, Intel Xeon).", "r²SCAN relaxation in our DFT code, 127 runs (164 atoms): 147 to 1,082 s each on 16 vCPUs (AMD EPYC, Intel Xeon).", "HSE06 single point in our DFT code, 4 runs (164 atoms): 562 to 1,181 s each on 16 vCPUs (AMD EPYC, Intel Xeon)."]}